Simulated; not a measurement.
{"series": "CoCp(CO)2* → Co(CO)2* + (Cp)* (Cp is cyclopentadienyl, C5H5), on the clean faces of conductors", "what_changes": "the face", "about": "These values are gathered from the members' own records, and the series may have further members that aren't given here. A pair of members is compared in the methods that have both. The methods disagree on it if two put it in opposite orders, each by more than any stated margin, and it's otherwise too close to tell if one is within that margin. Signs are counted likewise. A percentage is null where the mean size is within the margin. Agreement between methods doesn't show that they're right.", "quantities": [{"quantity": "the reaction's energy, in eV", "methods_and_checks": ["Plane-wave PAW DFT. rev-vdW-DF2 made the structures and vibrations, from starts that learned potentials proposed, and r²SCAN+rVV10, optB88-vdW and RPBE are single points on those structures. optB88-vdW is close kin to rev-vdW-DF2, so their agreement shows little, and RPBE has no dispersion, so it binds large fragments too weakly. A star marks what is adsorbed. Each fragment is alone in its cell on a clean face, where a film that grows is crowded and rough. Energies are electronic, with no zero-point energy unless they say so. Against 9 binding energies of H, O and small molecules on Ru, Rh and Ir, derived from measurements, the mean absolute error was 0.33 eV (29% of the mean size) in rev-vdW-DF2, 0.49 (43%) in r²SCAN+rVV10, 0.33 (29%) in optB88-vdW and 0.29 (25%) in RPBE. In rev-vdW-DF2, all of them were too strong. RPBE's error is mostly that of NH₃ and two alkanes, which it binds too weakly or not at all. In rev-vdW-DF2, 7 differences between them of over 0.2 eV (0.61 on average) were 25% off, and 100% had the right sign. So rev-vdW-DF2 missed our pass mark (0.2 eV and 25%, with differences under 50% off and 85% right in sign). Trends between faces are barely tested. No measured case had a halogen, a precursor or a large ligand, or was on Mo or a compound. In all 26 whole reactions that were checked against tabulated enthalpies (of metal halides, carbonyls and RuO₄), all four methods put the way from the gaseous precursor to the film too far uphill, by a mean 1.6 to 1.9 eV a molecule (47% to 57% of the mean size). Their spread doesn't show this error, and how it's shared among the steps is unknown."], "members": [{"member": "Co(0001)", "note": "CoCp(CO)2* changes the cell's moment by -2.1 μB in rev-vdW-DF2, but by +0.0 in r²SCAN+rVV10, so their magnetic states may differ.", "rev-vdW-DF2": -0.07, "optB88-vdW": -0.01, "RPBE": 0.21}, {"member": "CoAl(110)", "note": "CoCp(CO)2* had the program's warning on its electronic state: unconfirmed nonmagnetic state. Co(CO)2* has a ligand that touches its Co only by another atom than the usual C, which is 2.47 Å away. Co(CO)2* has a moment, but r²SCAN+rVV10 would make the whole slab a magnet. So that method ran without spin, and its energy includes rev-vdW-DF2's change with spin, of -0.15 eV.", "rev-vdW-DF2": 0.04, "optB88-vdW": 0.19, "RPBE": 0.23}, {"member": "CoSi(100)", "rev-vdW-DF2": -0.47, "optB88-vdW": -0.43, "RPBE": -0.38}, {"member": "CoSi₂(110)", "rev-vdW-DF2": -0.62, "optB88-vdW": -0.61, "RPBE": -0.66}, {"member": "CoSi₂(111)", "rev-vdW-DF2": -0.91, "optB88-vdW": -0.71, "RPBE": -0.79}]}, {"quantity": "the barrier, as the rise from the reactants to the highest of them, the top and the products, in eV", "methods_and_checks": ["Plane-wave PAW DFT. rev-vdW-DF2 made the structures and vibrations, from starts that learned potentials proposed, and r²SCAN+rVV10, optB88-vdW and RPBE are single points on those structures. optB88-vdW is close kin to rev-vdW-DF2, so their agreement shows little, and RPBE has no dispersion, so it binds large fragments too weakly. A star marks what is adsorbed. Each fragment is alone in its cell on a clean face, where a film that grows is crowded and rough. Energies are electronic, with no zero-point energy unless they say so. Against 15 barriers of small molecules on Ru, Rh, Ir and NiAl, derived from measurements (three are those of functionals that match molecular beams, one of them RPBE), the mean absolute error was 0.41 eV (46% of the mean size) in rev-vdW-DF2, 0.50 (55%) in r²SCAN+rVV10, 0.35 (39%) in optB88-vdW and 0.16 (18%) in RPBE. On average rev-vdW-DF2 put the 7 from the gas 0.56 eV (77%) too low, the 5 splittings on the surface 0.29 eV (31%) too low and the 3 recombinations 0.28 eV (22%) too high. In rev-vdW-DF2, 29 differences between them of over 0.2 eV (0.87 on average) were 58% off, and 86% had the right sign. So rev-vdW-DF2 missed our pass mark (0.2 eV and 25%, with differences under 50% off and 85% right in sign). RPBE met it. Trends between faces are barely tested. No measured case had a halogen, a precursor or a large ligand, or was on Mo or a silicide. In all 26 whole reactions that were checked against tabulated enthalpies (of metal halides, carbonyls and RuO₄), all four methods put the way from the gaseous precursor to the film too far uphill, by a mean 1.6 to 1.9 eV a molecule (47% to 57% of the mean size). Their spread doesn't show this error, and how it's shared among the steps is unknown."], "members": [{"member": "Co(0001)", "note": "On the lowest proposed path DFT couldn't converge this step's saddle, so the barrier is only an estimate, which may be too high or too low. CoCp(CO)2* changes the cell's moment by -2.1 μB in rev-vdW-DF2, but by +0.0 in r²SCAN+rVV10, so their magnetic states may differ. The top changes the cell's moment by -2.3 μB in rev-vdW-DF2, but by +0.9 in r²SCAN+rVV10, so their magnetic states may differ. ", "r²SCAN+rVV10": 1.29, "optB88-vdW": 1.28, "RPBE": 1.73}, {"member": "CoAl(110)", "note": "Further bonds part past its top. CoCp(CO)2* had the program's warning on its electronic state: unconfirmed nonmagnetic state. Co(CO)2* has a ligand that touches its Co only by another atom than the usual C, which is 2.47 Å away. Co(CO)2* has a moment, but r²SCAN+rVV10 would make the whole slab a magnet. So that method ran without spin, and its energy includes rev-vdW-DF2's change with spin, of -0.15 eV. The top has a moment, but r²SCAN+rVV10 would make the whole slab a magnet. So that method ran without spin, and its energy includes rev-vdW-DF2's change with spin, of -0.08 eV. On PET-MAD the molecule broke as it landed in 22 of 112 tries, so it probably also has a faster way to split than this one.", "rev-vdW-DF2": 0.75, "r²SCAN+rVV10": 0.72, "optB88-vdW": 0.85, "RPBE": 0.98}, {"member": "CoSi(100)", "note": "On the lowest proposed path DFT found no saddle, and its products relaxed straight back to the reactants. The path may rise further, so the barrier is a lower bound for it. ", "rev-vdW-DF2": 0.7, "r²SCAN+rVV10": 0.83, "optB88-vdW": 0.66, "RPBE": 0.86}, {"member": "CoSi₂(110)", "note": "On PET-MAD the molecule broke as it landed in 24 of 112 tries, so it probably also has a faster way to split than this one.", "rev-vdW-DF2": 0.33, "r²SCAN+rVV10": 0.3, "optB88-vdW": 0.29, "RPBE": 0.21}, {"member": "CoSi₂(111)", "rev-vdW-DF2": 0.69, "r²SCAN+rVV10": 0.84, "optB88-vdW": 0.72, "RPBE": 0.81}]}]}